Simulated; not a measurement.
{"title": "On fluorinated α-Al₂O₃(0001), with 15.3 F per nm², HBr hands one Br to one Al atom, and leaves with one of the surface's halogen atoms", "sort": "barrier of a ligand exchange", "process": "A model of a step in thermal atomic layer etching. Materials and reagents are varied systematically, so this pair needn't be a known or workable etch.", "equation": "F* + HBr → Br* + HF", "notation": "A star marks what is bound to the surface. Each gas is the one written molecule, though some would condense or form dimers, as those of Al and Ga do strongly.", "surface": "fluorinated α-Al₂O₃(0001), with 15.3 F per nm². The reacting atom is one of the top Al atoms, chosen for its bonds to F. It starts with 3 O and 3 F as neighbours, of which no F is terminal. Only paths that hand the ligand to that atom were searched.", "series": [{"series": "On fluorides and fluorinated surfaces, HBr hands one Br to a metal atom, and leaves with one of the surface's halogen atoms", "what_changes": "the surface", "here": "fluorinated α-Al₂O₃(0001), with 15.3 F per nm²"}, {"series": "On surfaces of Al₂O₃ that end in a halide, HBr hands one Br to a metal atom, and leaves with one of the surface's halogen atoms", "what_changes": "the face or the site", "here": "fluorinated α-Al₂O₃(0001), with 15.3 F per nm²"}, {"series": "On fluorinated α-Al₂O₃(0001), with 15.3 F per nm², a reagent hands one Br to one Al atom, and leaves with one of the surface's halogen atoms", "what_changes": "the reagent", "here": "HBr"}, {"series": "On fluorinated α-Al₂O₃(0001), with 15.3 F per nm², HL hands one L to one Al atom, and leaves with one of the surface's halogen atoms", "what_changes": "the ligand L", "here": "Br"}], "method": {"slab": "The slab was cut from the bulk crystal, with 4 Al–O₃–Al layers, of which the lowest is held. Each outer Al and its three O were replaced by three F. Its back has the same ending, which is held too. For this record DFT relaxed all but the 28 held atoms of the slab's 126 (Al₄₂O₄₂F₄₂), in a periodic cell of 12.58 by 12.58 Å at 120° (1.37 nm²) that is 22.5 Å high.", "dft": "Plane-wave PAW DFT, with a cutoff of 570 eV (around which the plane waves fade out), the Γ point alone, Gaussian smearing of 0.02 eV and a dipole correction. Each gas is one molecule in a box, at the same cutoff. Structures were converged on r²SCAN+rVV10's own forces, to 0.03 eV/Å unless a doubt says otherwise, by our optimiser, in which a learned potential only chooses the next point. Each energy is then a single point with a search for lower electronic states, magnetic ones included. The values in HSE06-D3(BJ), rev-vdW-DF2, RPBE and ωB97M-V are such single points on r²SCAN+rVV10's structures, and not those methods' own minima or saddles. RPBE has no dispersion term, so can put a state that dispersion binds, as it does a large adsorbed molecule, far too high.", "search": "Paths were searched with the potential PET-MAD (PET-MAD-S 1.6, learned from r²SCAN without spin), with D3(BJ) added. From 16 choices of reacting atoms it relaxed 160 poses with the bonds half made, tried to climb from 15 of them to saddles, and drove the bonds from 20 other starts, and found 35 paths, repeats included. The choices were of these sorts: H goes to a bridging F of the same Al atom; H goes to a bridging F that isn't bonded to that Al atom. One of the lowest paths was then tried in DFT. Each saddle has a negative curvature in DFT, and was followed down on both sides. A lower path, or another reaction altogether, may exist. Any barrier between the gas and the path's start wasn't searched for in DFT. Where a path's products lie above its saddle, it was ranked mostly by their energy in the potential. The potential also searched for deeper bound states, from about 30 starts in which the ligand had already passed. By the potential, none was deep enough for its rise to the products to exceed the path's largest.", "zero_point_terms": "They are harmonic, from the vibrations of 14 atoms at and around the reacting bonds, with all the others held.", "warnings": "The optimiser's points go through the program's interface for dynamics, which can warn of a trajectory's energy whenever the search jumps to an unrelated structure. A real change of electronic state at a given structure shows against its single point, and is then listed as a doubt."}, "known_errors": ["This sort missed our check against the temperatures at which chlorosilanes begin to exchange Cl for F on fluoride powders, which tests only an order. Over 14 cases, the path's highest point over the free reagent in r²SCAN+rVV10 put 16 of 22 like pairs (73%) in the measured order, where the mark was 75% and chance gives 50%. No other reagent or sort of surface was tested. Si(CH₃)₄, which doesn't react, lay above SiCl₄ on 5 of the 5 fluorides that have both values, where the mark was 5 of 6. No single step's measured barrier was found.", "A search with twice the effort and another seed led DFT to a highest saddle or a product over 0.1 eV lower in 8 of 28 repeated cases (by up to 1.19 eV), and to another sort of outcome in 3. On bare oxides alone, it found a lower one in 4 of 7. A finer k-mesh changed 14 cases' energies by 0.003 eV on average (0.4% of their mean size), and by at most 0.01.", "Molecules and crystals passed our check of the changes between like cases, against measured or tabulated enthalpies, which include the vibrations that these energies lack. r²SCAN+rVV10's mean errors, with their shares of the enthalpies' mean size, were 0.17 eV (5%) for 19 sublimations of halides, 0.10 eV (9%) for 13 gaseous dimers and adducts, 0.31 eV (33%) for 9 gas reactions that each exchange two to four F for Cl (half of it from InF₃ alone) and 0.33 eV (35%) for 4 reactions that form gaseous acetylacetonates. In the first two groups its values mostly lie above the enthalpies. On r²SCAN+rVV10's structures the four shares were 4, 8, 50 and 52% in HSE06-D3(BJ); 11, 10, 39 and 46% in rev-vdW-DF2; 43, 42, 41 and 53% in RPBE; 4, 5, 35 and 24% in ωB97M-V.", "Energies are electronic ones, extrapolated to no smearing, with no zero-point, thermal or entropy terms and no spin–orbit coupling. They hold for this slab and coverage, and the slab's size wasn't varied for this case."], "doubts": ["Its metal atoms are sixfold, under a closed layer of bridging F, so it's probably far less reactive than a rough fluorinated surface.", "Some of these results are doubtful; see the notes after them."], "reacting_bonds": {"site_and_mechanism": "H goes to a bridging F of the same Al atom", "bonds_to_form": ["Br128–Al104", "H127–F116"], "bonds_to_break": ["H127–Br128"], "bonds_free_to_break_or_stay": ["F116–Al96", "F116–Al104"]}, "outcome": "One saddle was found on the path.", "values": [{"quantity": "barrier", "definition": "The energy of the saddle less that of the path's start.", "eV": {"r²SCAN+rVV10": 3.45, "HSE06-D3(BJ)": 3.38, "rev-vdW-DF2": 3.42, "RPBE": 3.73, "ωB97M-V": 3.49}, "agreement": "The slab's 4 methods with dispersion span 0.11 eV, or 3% of r²SCAN+rVV10's value.", "zero_point_term_to_add_eV": {"r²SCAN+rVV10": 0.06}}, {"quantity": "saddle's energy from the gas", "definition": "The energy of the saddle less that of the reactants apart. It's negative where the saddle lies below the gas's level.", "eV": {"r²SCAN+rVV10": 3.29, "HSE06-D3(BJ)": 3.17, "rev-vdW-DF2": 3.29, "RPBE": 3.8, "ωB97M-V": 3.34}, "agreement": "The slab's 4 methods with dispersion agree on the sign, and span 0.17 eV, or 5% of r²SCAN+rVV10's value. RPBE, without dispersion, has the same sign as r²SCAN+rVV10.", "zero_point_term_to_add_eV": {"r²SCAN+rVV10": 0.08}}, {"quantity": "reverse barrier", "definition": "The energy of the saddle less that of intermediate 2.", "eV": {"r²SCAN+rVV10": 2.04, "HSE06-D3(BJ)": 2.15, "rev-vdW-DF2": 2.02, "RPBE": 2.14, "ωB97M-V": 2.15}, "agreement": "The slab's 4 methods with dispersion span 0.13 eV, or 6% of r²SCAN+rVV10's value.", "zero_point_term_to_add_eV": {"r²SCAN+rVV10": 0.01}}, {"quantity": "largest rise", "definition": "Each method's own largest rise from one state to a later one, between the reactants and the products, among the states that it calculated. In r²SCAN+rVV10 it's from the path's start to the saddle.", "eV": {"r²SCAN+rVV10": 3.45, "HSE06-D3(BJ)": 3.38, "rev-vdW-DF2": 3.42, "RPBE": 3.8, "ωB97M-V": 3.49}, "agreement": "The slab's 4 methods with dispersion span 0.11 eV, or 3% of r²SCAN+rVV10's value.", "zero_point_term_to_add_eV": {"r²SCAN+rVV10": 0.06}}, {"quantity": "adsorption energy", "definition": "The energy of the path's start less that of the reactants apart. It's negative where the gas binds, before it reacts. Only places near the reacting sites were searched.", "eV": {"HSE06-D3(BJ)": -0.2, "rev-vdW-DF2": -0.13, "RPBE": 0.08}, "zero_point_term_to_add_eV": {"r²SCAN+rVV10": 0.02}}, {"quantity": "reaction energy", "definition": "The energy of the products apart less that of the reactants apart. It's negative where the step releases energy. The surface after was relaxed from this path's end, and may not be in its lowest form.", "eV": {"r²SCAN+rVV10": 1.44, "HSE06-D3(BJ)": 1.17, "rev-vdW-DF2": 1.4, "RPBE": 1.62, "ωB97M-V": 1.33}, "agreement": "The slab's 4 methods with dispersion agree on the sign, and span 0.27 eV, or 19% of r²SCAN+rVV10's value. RPBE, without dispersion, has the same sign as r²SCAN+rVV10.", "zero_point_term_to_add_eV": {"r²SCAN+rVV10": 0.03}}, {"quantity": "reaction energy before anything leaves", "definition": "The energy of the path's end less that of the reactants apart.", "eV": {"r²SCAN+rVV10": 1.3, "HSE06-D3(BJ)": 1.08, "rev-vdW-DF2": 1.32, "RPBE": 1.7, "ωB97M-V": 1.22}, "agreement": "The slab's 4 methods with dispersion agree on the sign, and span 0.24 eV, or 18% of r²SCAN+rVV10's value. RPBE, without dispersion, has the same sign as r²SCAN+rVV10.", "zero_point_term_to_add_eV": {"r²SCAN+rVV10": 0.06}}, {"quantity": "desorption energy of what leaves", "definition": "The energy of the products apart less that of the path's end. It includes the surface's relaxation afterwards, and no barrier to it was searched for.", "eV": {"HSE06-D3(BJ)": 0.09, "rev-vdW-DF2": 0.08, "RPBE": -0.08, "ωB97M-V": 0.12}, "zero_point_term_to_add_eV": {"r²SCAN+rVV10": -0.03}}], "rate_constants": {"about": "log₁₀ of rates in s⁻¹ over one saddle at one site, by harmonic transition-state theory. Each takes its method's energies, and r²SCAN+rVV10's quantum vibrations of the atoms that the zero-point terms cover, with those under 50 cm⁻¹ raised to that. The spread is that of the methods with dispersion. It isn't the whole error, since tunnelling, other paths, anharmonic motion and the other atoms' entropy are left out. None is given where a barrier is too low for the theory, or from a molecule that the method binds by under 3kT. They haven't been checked against measurements, and aren't rates of growth or etching.", "tables": [{"of": "From the gas over the saddle. It's for a free site and an ideal gas at 1 Torr, and holds while adsorbed molecules mostly desorb again. None is given where they would mostly fill the site.", "rates": [{"celsius": 150, "log10_per_second": {"r²SCAN+rVV10": -37.5, "HSE06-D3(BJ)": -36.1, "rev-vdW-DF2": -37.5, "RPBE": -43.6, "ωB97M-V": -38.0}, "spread_in_decades": 1.9}, {"celsius": 250, "log10_per_second": {"r²SCAN+rVV10": -29.8, "HSE06-D3(BJ)": -28.6, "rev-vdW-DF2": -29.7, "RPBE": -34.7, "ωB97M-V": -30.2}, "spread_in_decades": 1.6}, {"celsius": 350, "log10_per_second": {"r²SCAN+rVV10": -24.5, "HSE06-D3(BJ)": -23.5, "rev-vdW-DF2": -24.5, "RPBE": -28.6, "ωB97M-V": -24.8}, "spread_in_decades": 1.3}]}, {"of": "From the path's start over the saddle. The molecule can desorb instead, so this doesn't rank gases by how readily they react.", "rates": [{"celsius": 150, "log10_per_second": {"r²SCAN+rVV10": -30.1, "HSE06-D3(BJ)": -29.3, "rev-vdW-DF2": -29.8, "RPBE": null, "ωB97M-V": -30.6}, "spread_in_decades": 1.3}, {"celsius": 250, "log10_per_second": {"r²SCAN+rVV10": -22.2, "HSE06-D3(BJ)": -21.5, "rev-vdW-DF2": null, "RPBE": null, "ωB97M-V": null}}, {"celsius": 350, "log10_per_second": {"r²SCAN+rVV10": null, "HSE06-D3(BJ)": -16.2, "rev-vdW-DF2": null, "RPBE": null, "ωB97M-V": null}}]}, {"of": "Backwards from intermediate 2 over the saddle. The molecule can desorb instead, so this doesn't rank gases by how readily they react.", "rates": [{"celsius": 150, "log10_per_second": {"r²SCAN+rVV10": -12.7, "HSE06-D3(BJ)": null, "rev-vdW-DF2": null, "RPBE": null, "ωB97M-V": null}}, {"celsius": 250, "log10_per_second": {"r²SCAN+rVV10": -8.1, "HSE06-D3(BJ)": null, "rev-vdW-DF2": null, "RPBE": null, "ωB97M-V": null}}]}]}, "notes": ["Where two minima follow each other on the path, the saddle between them wasn't located. They can differ in conformation or in bonding."], "states": {"about": "All of these are r²SCAN+rVV10's, unless a key names another method. An atom's number is its place in the cell, and a bonded neighbour is any atom within about 1.3 times the sum of the covalent radii, which at a saddle can be a mere contact. Energies count from the surface before the step, with any arriving gas far away. An imaginary wavenumber is from DFT's curvature along a direction that the optimiser's model gave, so its size is a lower limit. Stiff vibrations are the harmonic ones above 1300 cm⁻¹, of the atoms around the reacting bonds alone. A slab's gap and edges are those of the whole thin slab at its k-points, surface states and underside included, so they aren't the material's own. Where a molecule has no bound empty level, its LUMO is a state of its box. The dipole is the whole cell's, and is positive where its positive end is on top.", "in_order": [{"state": "the surface before the step", "is": "a minimum", "lengths_Å": {"F116–Al96": 1.84, "F116–Al104": 1.76}, "bonded_neighbours_Å": {"Al96": "F122 1.84, F115 1.84, F116 1.84, O74 1.88, O78 1.88, O83 1.88", "Al104": "F113 1.76, F116 1.76, F120 1.76, O79 1.92, O74 1.92, O73 1.92", "F116": "Al104 1.76, Al96 1.84"}, "bader_charges_e": {"Al96": 2.62, "Al104": 2.62, "F116": -0.89}, "gap_eV": {"r²SCAN+rVV10": 7.71, "HSE06-D3(BJ)": 8.7}, "band_edges_from_the_vacuum_eV": {"r²SCAN+rVV10": {"highest_filled": -9.32, "lowest_empty": -1.61}, "HSE06-D3(BJ)": {"highest_filled": -10.19, "lowest_empty": -1.5}}, "dipole_e_Å": -0.04}, {"state": "the arriving gas", "is": "a molecule of HBr", "lengths_Å": {"H127–Br128": 1.42}, "stiff_vibrations_per_cm": [2637], "bonded_neighbours_Å": {"H127": "Br128 1.42", "Br128": "H127 1.42"}, "bader_charges_e": {"H127": 0.13, "Br128": -0.13}, "homo_lumo_gap_eV": {"r²SCAN+rVV10": 6.8, "HSE06-D3(BJ)": 7.32}}, {"state": "the path's start", "is": "a minimum", "lengths_Å": {"Br128–Al104": 4.63, "H127–F116": 3.54, "H127–Br128": 1.42, "F116–Al96": 1.84, "F116–Al104": 1.76}, "stiff_vibrations_per_cm": [2640], "bonded_neighbours_Å": {"Al96": "F115 1.84, F116 1.84, F122 1.85, O83 1.88, O74 1.88, O78 1.88", "Al104": "F120 1.76, F116 1.76, F113 1.76, O79 1.92, O73 1.92, O74 1.92", "F116": "Al104 1.76, Al96 1.84", "H127": "Br128 1.42", "Br128": "H127 1.42"}, "bader_charges_e": {"Al96": 2.62, "Al104": 2.62, "F116": -0.89, "sum over the atoms from the gas": 0.01}, "gap_eV": {"r²SCAN+rVV10": 5.86, "HSE06-D3(BJ)": 6.57}, "dipole_e_Å": -0.22}, {"state": "intermediate 1", "is": "a minimum", "energy_eV": -0.13, "lengths_Å": {"Br128–Al104": 4.25, "H127–F116": 2.32, "H127–Br128": 1.42, "F116–Al96": 1.85, "F116–Al104": 1.76}}, {"state": "the saddle", "is": "a saddle", "energy_eV": 3.29, "lengths_Å": {"Br128–Al104": 2.53, "H127–F116": 0.96, "H127–Br128": 1.88, "F116–Al96": 3.24, "F116–Al104": 3.11}, "angles_deg": {"H127–Br128–Al104": 83, "F116–Al104–Br128": 57, "Br128–H127–F116": 146, "Al96–F116–H127": 96, "Al104–F116–H127": 72}, "imaginary_wavenumber_per_cm": 140, "stiff_vibrations_per_cm": [3193], "bonded_neighbours_Å": {"Al96": "O78 1.80, O74 1.83, O83 1.85, F115 1.82, F122 1.83", "Al104": "F120 1.76, F113 1.76, O74 1.98, O73 2.00, O79 2.08, Br128 2.53", "F116": "H127 0.96", "H127": "F116 0.96, Br128 1.88", "Br128": "H127 1.88, Al104 2.53"}, "bader_charges_e": {"Al96": 2.6, "Al104": 2.56, "F116": -0.77, "H127": 0.68, "Br128": -0.68}, "gap_eV": {"r²SCAN+rVV10": 4.7, "HSE06-D3(BJ)": 5.46}, "dipole_e_Å": -0.32}, {"state": "intermediate 2", "is": "a minimum", "energy_eV": 1.25, "lengths_Å": {"Br128–Al104": 2.36, "H127–F116": 0.93, "H127–Br128": 2.48, "F116–Al96": 5.49, "F116–Al104": 5.09}, "stiff_vibrations_per_cm": [3940], "bonded_neighbours_Å": {"Al96": "F122 1.84, F115 1.85, O78 1.86, O74 1.87, O83 1.88, Br128 2.62", "Al104": "F113 1.76, F120 1.77, O73 1.92, O79 1.93, O74 1.94, Br128 2.36", "F116": "H127 0.93", "H127": "F116 0.93", "Br128": "Al104 2.36, Al96 2.62"}, "bader_charges_e": {"Al96": 2.6, "Al104": 2.59, "F116": -0.73, "H127": 0.71, "Br128": -0.75}, "gap_eV": {"r²SCAN+rVV10": 6.54, "HSE06-D3(BJ)": 7.27}, "dipole_e_Å": -0.34, "other_bonds_since_the_reactants": "Al96–Br128 formed"}, {"state": "the path's end", "is": "a minimum", "energy_eV": 1.3, "lengths_Å": {"Br128–Al104": 2.35, "H127–F116": 0.92, "H127–Br128": 2.81, "F116–Al96": 4.38, "F116–Al104": 5.74}, "stiff_vibrations_per_cm": [4036], "bonded_neighbours_Å": {"Al96": "F122 1.85, F115 1.85, O78 1.86, O74 1.87, O83 1.87, Br128 2.61", "Al104": "F113 1.76, F120 1.77, O73 1.92, O79 1.93, O74 1.94, Br128 2.35", "F116": "H127 0.92", "H127": "F116 0.92", "Br128": "Al104 2.35, Al96 2.61"}, "bader_charges_e": {"Al96": 2.59, "Al104": 2.59, "F116": -0.72, "H127": 0.72, "Br128": -0.76}, "gap_eV": {"r²SCAN+rVV10": 6.42, "HSE06-D3(BJ)": 7.15}, "dipole_e_Å": -0.08, "other_bonds_since_the_reactants": "Al96–Br128 formed"}, {"state": "the surface after the step", "is": "a minimum", "lengths_Å": {"Br128–Al104": 2.34}, "bonded_neighbours_Å": {"Al96": "F122 1.84, F115 1.86, O78 1.87, O74 1.88, O83 1.88, Br128 2.57", "Al104": "F113 1.76, F120 1.78, O73 1.92, O79 1.94, O74 1.94, Br128 2.34", "Br128": "Al104 2.34, Al96 2.57"}, "bader_charges_e": {"Al96": 2.59, "Al104": 2.58, "Br128": -0.76}, "gap_eV": {"r²SCAN+rVV10": 6.32, "HSE06-D3(BJ)": 7.06}, "band_edges_from_the_vacuum_eV": {"r²SCAN+rVV10": {"highest_filled": -7.97, "lowest_empty": -1.64}, "HSE06-D3(BJ)": {"highest_filled": -8.58, "lowest_empty": -1.52}}, "dipole_e_Å": -0.06, "other_bonds_since_the_reactants": "Al96–Br128 formed"}, {"state": "the leaving gas", "is": "a molecule of HF", "lengths_Å": {"H127–F116": 0.92}, "stiff_vibrations_per_cm": [4093], "bonded_neighbours_Å": {"F116": "H127 0.92", "H127": "F116 0.92"}, "bader_charges_e": {"F116": -0.72, "H127": 0.72}, "homo_lumo_gap_eV": {"r²SCAN+rVV10": 9.74, "HSE06-D3(BJ)": 10.74}}]}, "structures": {"about": "Positions in Å of the reacting groups and the atoms that hold them, with the vacuum along +z. The minima and saddles are r²SCAN+rVV10's. The slab is periodic in its plane, so two bonded atoms may be printed a cell apart.", "the path's start": "O73 7.40 11.85 10.24; O74 6.56 9.45 10.24; O78 5.80 6.71 10.24; O79 4.90 11.37 10.24; O83 3.81 8.74 10.24; Al96 5.39 8.30 11.16; Al104 6.29 10.89 11.48; F113 7.80 10.57 12.30; F115 4.21 7.47 12.31; F116 5.26 9.73 12.31; F120 5.80 12.36 12.31; F122 6.71 7.69 12.31; H127 8.17 8.74 14.06; Br128 8.01 9.15 15.41", "the saddle": "O73 7.41 11.86 10.26; O74 6.53 9.45 10.40; O78 5.80 6.66 10.20; O79 4.91 11.34 10.36; O83 3.81 8.75 10.27; Al96 5.38 8.18 11.07; Al104 6.42 10.92 11.72; F113 8.08 10.53 12.18; F115 4.22 7.54 12.31; F116 3.78 10.09 13.14; F120 5.86 12.48 12.30; F122 6.65 7.66 12.28; H127 4.49 10.12 13.80; Br128 6.34 10.06 14.10", "the path's end": "O73 7.41 11.85 10.23; O74 6.55 9.45 10.33; O78 5.81 6.69 10.22; O79 4.91 11.37 10.28; O83 3.82 8.74 10.28; Al96 5.39 8.24 11.17; Al104 6.32 10.95 11.53; F113 7.87 10.61 12.31; F115 4.21 7.31 12.25; F116 2.84 7.64 14.67; F120 5.89 12.52 12.24; F122 6.71 7.64 12.31; H127 3.72 7.92 14.72; Br128 5.08 9.85 13.20"}, "notes_on_the_results": {"doubts": ["The highest saddle lies 1.4 eV above the top of the potential's best path. Either the potential is that far off here, or DFT has lost a lower route.", "The potential also found a route to the products apart with no saddle, whose top it puts at +1.9 eV, so the gas may be able to leave without crossing this one."]}, "run_times": ["search for a molecule's low forms with the learned potential OrbMol-v2, 2 runs (2 atoms): 9 to 16 s each on 8 vCPUs (AMD EPYC).", "search for the step's paths with the learned potential PET-MAD and D3(BJ) (128 atoms): 1,377 s on 16 vCPUs (AMD EPYC).", "r²SCAN+rVV10 relaxation, with the learned potential PET-MAD choosing the steps, 5 runs (126 to 128 atoms): 30 to 106 s each on 16 vCPUs (AMD EPYC, Intel Xeon).", "r²SCAN+rVV10 single point, with a search for lower electronic states, 10 runs (126 to 128 atoms): 41 to 102 s each on 16 vCPUs (AMD EPYC, Intel Xeon).", "r²SCAN+rVV10 relaxation of a molecule in the DFT code, with the learned potential PET-MAD choosing the steps, 3 runs (2 atoms): 12 to 19 s each on 8 vCPUs (AMD EPYC, Intel Xeon).", "r²SCAN+rVV10 single point of a molecule in the DFT code, with a search for lower electronic states, 5 runs (2 atoms): 13 to 36 s each on 8 vCPUs (AMD EPYC).", "r²SCAN+rVV10 search for saddles and their ends in the DFT code, with the learned potential PET-MAD choosing the steps (128 atoms): 2,490 s on 16 vCPUs (Intel Xeon).", "rev-vdW-DF2 single point of a molecule in the DFT code, with a search for lower electronic states, 4 runs (2 atoms): 14 to 19 s each on 8 vCPUs (AMD EPYC).", "RPBE single point of a molecule in the DFT code, with a search for lower electronic states, 4 runs (2 atoms): 8 to 9 s each on 8 vCPUs (AMD EPYC).", "HSE06-D3(BJ) single point of a molecule in the DFT code, with a search for lower electronic states, 4 runs (2 atoms): 13 to 21 s each on 8 vCPUs (AMD EPYC).", "ωB97M-V single point of a molecule in the DFT code, with a search for lower electronic states, 4 runs (2 atoms): 32 to 66 s each on 8 vCPUs (AMD EPYC).", "rev-vdW-DF2 single point, with a search for lower electronic states, 4 runs (126 to 128 atoms): 29 to 83 s each on 16 vCPUs (AMD EPYC, Intel Xeon).", "RPBE single point, with a search for lower electronic states, 4 runs (126 to 128 atoms): 22 to 42 s each on 16 vCPUs (AMD EPYC, AMD EPYC 9755, Intel Xeon).", "HSE06-D3(BJ) single point, with a search for lower electronic states, 2 runs (126 atoms): 12 to 16 s each on one H200.", "ωB97M-V single point, with a search for lower electronic states (126 atoms): 22 s on one H100.", "rev-vdW-DF2 single points on 4 structures in the DFT code, with a search for lower electronic states (128 atoms): 423 s on 16 vCPUs (Intel Xeon).", "RPBE single points on 4 structures in the DFT code, with a search for lower electronic states (128 atoms): 96 s on 16 vCPUs (AMD EPYC).", "HSE06-D3(BJ) single points on 4 structures in the DFT code, with a search for lower electronic states (128 atoms): 1,038 s on 16 vCPUs (AMD EPYC).", "ωB97M-V single points on 4 structures in the DFT code, with a search for lower electronic states (128 atoms): 3,102 s on 16 vCPUs (Intel Xeon).", "r²SCAN+rVV10 force constants by finite differences in the DFT code, 6 runs (126 to 128 atoms): 762 to 1,455 s each on 16 vCPUs (AMD EPYC, Intel Xeon).", "r²SCAN+rVV10 force constants by finite differences in the DFT code, 2 runs (2 atoms): 31 to 41 s each on 8 vCPUs (AMD EPYC).", "HSE06-D3(BJ) single point, with a search for lower electronic states, 2 runs (126 to 128 atoms): 254 to 344 s each on 16 vCPUs (AMD EPYC, Intel Xeon).", "ωB97M-V single point, with a search for lower electronic states, 2 runs (126 to 128 atoms): 686 to 1,556 s each on 16 vCPUs (Intel Xeon).", "search for bound states with the learned potential PET-MAD and D3(BJ) (128 atoms): 304 s on 16 vCPUs (AMD EPYC).", "ωB97M-V single point, with a search for lower electronic states (126 atoms): 25 s on one H200.", "search for low forms with the learned potential PET-MAD and D3(BJ) (126 atoms): 1,375 s on 16 vCPUs (AMD EPYC).", "r²SCAN+rVV10 relaxation of a molecule in the DFT code, with the learned potential OrbMol-v2 choosing the steps, 2 runs (2 atoms): 12 to 13 s each on 16 vCPUs (AMD EPYC)."]}